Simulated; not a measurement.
{"formula": "InGaF4", "space_group": "Cmcm", "property": "elastic stiffness", "method": {"name": "r²SCAN, from the stresses under strains of about 1% with the atoms relaxed, at 0 K", "program": "dft", "known_error": "In our tests of r²SCAN on semiconductors and insulators without moments, the bulk modulus was typically 6% from the measured one (167 crystals), and the shear modulus 4%, mostly too high (57)."}, "notes": ["The constants are the independent ones, in Voigt's notation, with x along a and y in the plane of a and b.", "The remaining notes are on the crystal's structure and ground state.", "The gap of a halide in r²SCAN is typically 25 to 35% too narrow, by our tests."], "structure": {"cell": {"a": 3.829, "b": 13.172, "c": 7.503}, "sites": [["In", "4c", 0, 0.2729, 0.25], ["Ga", "4a", 0, 0, 0], ["F", "4b", 0, 0.5, 0], ["F", "4c", 0, 0.0336, 0.25], ["F", "8f", 0, 0.1372, 0.5527]], "relaxed_in": "r²SCAN", "starting_structure": "a calculated one, made by putting other elements into a structure from the Materials Project or the Crystallography Open Database and relaxing it with the learned potential PET-OMat"}, "values": {"bulk_modulus_GPa": null, "shear_modulus_GPa": null, "young_modulus_GPa": null, "poisson_ratio": null, "elastically_stable": false, "elastic_constants_GPa": {"C11": 139, "C12": 21.8, "C13": 22.6, "C22": 41.9, "C23": 38.8, "C33": 120, "C44": 18.3, "C55": 23.1, "C66": -13.0}, "density_g_per_cm3": 4.57}, "ground_state": {"method": "r²SCAN", "program": "dft", "energy_above_hull_meV_per_atom": 29, "magnetic_order": "none"}, "notes_on_the_results": {"notes": ["The crystal is mechanically unstable, and has no moduli: the strain ε₆ lowers its energy.", "The remaining notes are on the crystal's structure and ground state.", "The crystal lies 29 meV per atom above another structure of this formula, one from OQMD in space group C2/c."]}, "run_times": {"this_property": ["r²SCAN relaxation in a fixed cell for the elastic constants, 7 runs (12 atoms, 120 k-points): from 7 s (1 step) to 16 s (5 steps) on 16 vCPUs (AMD EPYC), summing to 88 s."]}}